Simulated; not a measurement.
{"formula": "Cu6Zn3Ga2", "space_group": "C2/m", "property": "plasma frequency and Fermi velocity", "method": {"name": "r²SCAN", "program": "The DFT code and BoltzTraP2 26.3.1", "known_error": "In our tests on 28 metals, its plasma frequencies missed the measured ones by 13% in the median and were mostly too high, most of all in the magnets Fe and FeSn, at 1.7 and 2.6 times the measured."}, "notes": ["BoltzTraP2 interpolated the bands from 2952 irreducible k-points. The sums over the Fermi surface are at 300 K, without spin–orbit coupling. The plasma frequency is Drude's, unscreened. All electrons are taken to have one mean free path λ, which isn't calculated. Correlations that make electrons heavier are left out."], "structure": {"cell": {"a": 5.045, "b": 7.879, "c": 7.598, "beta": 107.59}, "sites": [["Cu", "4g", 0, 0.22, 0], ["Cu", "8j", 0.0809, 0.2645, 0.343], ["Zn", "2c", 0, 0, 0.5], ["Zn", "4i", 0.2678, 0, 0.8519], ["Ga", "4i", 0.268, 0, 0.2283]], "relaxed_in": "r²SCAN", "starting_structure": "a calculated one from the Alexandria database"}, "values": {"plasma_frequency_eV": 5.98, "rms_fermi_velocity_1e5_m_per_s": 9.65, "resistivity_times_mean_free_path_1e-16_ohm_m2": 13.8, "lowest_plasma_frequency_eV": 5.35, "highest_plasma_frequency_eV": 6.51, "resistivity_times_mean_free_path_along_best_axis_1e-16_ohm_m2": 12.0, "resistivity_times_mean_free_path_along_worst_axis_1e-16_ohm_m2": 16.7}, "ground_state": {"method": "r²SCAN", "program": "dft", "energy_above_hull_meV_per_atom": 87, "magnetic_order": "none"}, "notes_on_the_results": {"notes": ["The plasma frequency is 6.51 eV at 5° from the normal to the ab plane, 6.02 at 5° from a and 5.35 along b, with a root mean square of 5.98. On their own k-mesh, these sums have 0.19 states per eV and atom at the Fermi level.", "The resistivity times λ is 12.0 × 10⁻¹⁶ Ω m² at 4° from the normal to the ab plane, 13.6 at 4° from a and 16.7 along b, with a harmonic mean of 13.8."]}, "run_times": {"this_property": ["r²SCAN single point with band energies, 10 runs (11 atoms, 324 k-points): from 13 s (bands at 320 k-points) to 54 s (bands at 984 k-points) on 16 vCPUs, summing to 4.3 min.", "BoltzTraP2, band interpolation and Boltzmann transport, 4 runs (11 atoms, 5 bands): from 11 s (154 irreducible k-points) to 69 s (2,952 irreducible k-points) on 4 vCPUs (AMD EPYC), summing to 1.9 min.", "Together these used 77 vCPU-minutes."]}}